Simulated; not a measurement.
{"formula": "Lu2MnS4", "space_group": "Fd-3m", "property": "vacancy", "of": {"defect": "Lu vacancy", "ends_as": "Mn on Lu's site, 4.5 Å from a vacancy of Mn", "charge": 0}, "method": {"name": "r²SCAN supercell, relaxed in a fixed cell", "program": "dft", "known_error": "In 25 pure metals the vacancy's energy was 0.3 eV from the measured one on average and up to 1.1 eV off, and five vacancies other than O's in compounds with a gap were 0.2 to 1.1 eV too low; no alloy or metallic compound was checked, and of magnetic compounds only two oxides, whose O vacancies were 0.3 and 0.9 eV too high."}, "notes": ["It is in an antiferromagnetic supercell of 84 atoms that repeats every 10.9 Å.", "In the compound the chemical potential of Lu is at most its element's, and wherever it is lower, the vacancy costs less by as much.", "This functional tends to spread holes that may really be localised, with a distortion and a deep level, and no starting structure was made to localise a single one.", "Only the neutral defect was calculated, though in a crystal with a gap a charged one may cost less.", "The remaining notes are on the crystal's structure and ground state.", "r²SCAN can choose the wrong magnetic order, or give one to a crystal that really has none."], "caution": "The crystal's structure or ground state is in some doubt; see the notes after the results.", "structure": {"origin_choice": 2, "cell": {"a": 10.899}, "sites": [["Lu", "16c", 0, 0, 0], ["Mn", "8b", 0.375, 0.375, 0.375], ["S", "32e", 0.2453, 0.2453, 0.2453]], "relaxed_in": "r²SCAN", "starting_structure": "a measured one from the Crystallography Open Database"}, "values": {"formation_energy_with_its_atom_put_in_its_element_eV": 8.02, "the_same_with_no_atom_moved_eV": 9.84, "element_as": "hcp Lu (space group P6_3/mmc, ferromagnetic in r²SCAN, unlike the real metal; the moments lower that metal by about 25 meV per Lu atom)", "change_of_net_moment_muB": null}, "ground_state": {"method": "r²SCAN", "program": "dft", "energy_above_hull_meV_per_atom": 0, "magnetic_order": "antiferromagnetic"}, "notes_on_the_results": {"notes": ["A magnetic order or a slight distortion makes its Lu atoms unlike, and this is the cheapest that was calculated.", "Relaxing moves the nearest atoms: 6 S by 0.17 to 0.36 Å inwards. One Mn atom moves into the empty site and leaves its own, so the defect is an antisite, 4.5 Å from a vacancy of Mn. The distances that shorten by 0.4 Å or more, to under 3.6 Å, are 2 Mn–S from 5.88 to 2.47 Å, 1 Mn–S from 7.01 to 2.47 Å, 2 Mn–S from 4.53 to 2.49 Å and 2 S–S from 3.85 to 3.42 Å.", "It has a net moment of 7.83 μB. This cell's electrons don't divide between the spins in whole numbers, as a lone defect's would, so its moment is unsure. The crystal's gap in r²SCAN is 1.96 eV, and the vacancy leaves 1.0 empty states in it, about 0.6 eV above the valence band, and 1.0 empty states in it, about 0.9 eV above the valence band, and 1.0 holes in the valence band or near it. Further empty levels lie down to about 0.3 eV under the conduction band. Electrons or holes crowd the band of so small a cell, and an estimate of that, 0.06 eV, has been taken off the energy.", "A learned potential (PET-OMat) gave DFT its first guesses, and found no other low minimum by pushing the atoms around this vacancy. Six further starting structures for DFT had a new bond between two of the vacancy's anions, or one anion moved into the empty site. Those gave no clearly lower form. The potential also relaxed nearby atoms of other elements into the empty site. Only its lowest result was a further starting structure for DFT, with one Mn moved in from 4.5 Å away. That led to the lowest form. No run began with a new bond between the anions around the site that the Mn left, which might lower the form with the moved Mn. A form with the site still empty could persist behind a barrier, which wasn't calculated. Such a starting structure might lower another site too. Such a search can miss a still lower form. Also relaxed: another Lu from its first guess, 1.45 eV higher (its largest move is Lu's 0.15 Å); Lu from its first guess, 1.50 eV higher (its largest move is Lu's 0.13 Å); Lu from a starting structure with bonded anions, 1.58 eV higher (its largest move is S's 0.92 Å and its shortest new contact is S–S at 2.13 Å); another Lu from a starting structure with bonded anions, 1.62 eV higher; Lu from a starting structure with bonded anions, 1.65 eV higher; another Lu from a starting structure with an anion in the empty site, 1.85 eV higher; another Lu from a starting structure with bonded anions, 1.92 eV higher. Part of that comparison is only on the relaxation's coarser k-points.", "The remaining notes are on the crystal's structure and ground state.", "Without a U, the gap in r²SCAN of a compound with moments on an open d shell can be several times too narrow."]}, "run_times": {"this_property": ["The learned potential PET-OMat, relaxations of a supercell with a vacancy (83 atoms, 2 defect positions): 70 s on 16 vCPUs (AMD EPYC).", "r²SCAN relaxation in a fixed cell, 8 runs (83 atoms, 6 k-points, spin-polarised): from 86 s (4 steps) to 9.9 min (15 steps) on 16 vCPUs (Intel Xeon), summing to 47 min.", "r²SCAN single point, 9 runs (spin-polarised): from 33 s (28 atoms, 45 k-points) to 3.0 min (83 atoms, 6 k-points) on 16 vCPUs, summing to 15 min.", "r²SCAN single point (28 atoms, 18 k-points, spin-polarised): 29 s on 4 vCPUs (Intel Xeon).", "r²SCAN relaxation in a fixed cell, 3 runs (6 k-points, spin-polarised): from 3.0 min (83 atoms, 4 steps) to 5.7 min (83 atoms, 5 steps) on 16 vCPUs (Intel Xeon), summing to 13 min.", "r²SCAN single point, 2 runs (83 atoms, 6 k-points, spin-polarised): 12 to 14 min each on 4 vCPUs (Intel Xeon).", "r²SCAN single point, 2 runs (83 atoms, spin-polarised): 86 s (6 k-points) and 5.5 min (15 k-points) on 16 vCPUs.", "Together these used 24 vCPU-hours.", "Its runs, timed or not, include those on the perfect crystal, but not any shared ones behind its element's energy.", "Besides those, the learned potential PET-OMat, relaxations with an atom of another element moved into the empty site: 19 min on 16 vCPUs (AMD EPYC), for 64 vacancies at once."]}}